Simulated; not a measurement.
{"formula": "CaMn4Ge6", "space_group": "I-42m", "property": "relaxed structure and formation energy", "method": {"name": "r²SCAN", "program": "dft", "known_error": "On magnetic metals in our tests, it missed measured formation enthalpies by 0.08 eV per atom and volumes by 2% on average. Its competing phases and elements may have used any of our builds. Put on one zero, their energies agreed within 0.13 meV per atom in nine of ten, but about one magnetic run in fifty ended in another state."}, "notes": ["A learned potential took the relaxation's first steps, and DFT finished it. No distortion of lower symmetry was looked for, except any that an order of spins or orbitals brings, so the crystal may be unstable against one.", "The hull is built from a list of measured and predicted phases of these elements, in the same method. Most of those were relaxed by a learned potential and then loosely by DFT, which in a few left the potential's cell as it was.", "In our tests the cohesive energies of 22 transition metals missed by 0.4 eV per atom on average, and a compound carries its elements' errors in proportion.", "The states at the Fermi level are averaged over about 0.1 eV.", "A label such as Ge1 counts that element's sites, in the structure's order.", "The formation energy is relative to fcc Ca, antiferromagnetic δ-Mn (lower in r²SCAN than its usual form) and diamond Ge.", "Our list of phases has no other structure of this formula, so none was compared.", "r²SCAN can give a metal moments that are too large, or that the real one lacks, and can choose the wrong order."], "caution": "Some of these results are doubtful; see the notes after them.", "values": {"formation_energy_eV_per_atom": -0.079, "energy_above_hull_meV_per_atom": 211, "cohesive_energy_eV_per_atom": 3.56, "band_gap_eV": 0.0, "states_at_fermi_level_per_eV_per_atom": 0.33, "unenhanced_sommerfeld_coefficient_mJ_per_K2_per_mol_of_atoms": 0.77, "density_g_per_cm3": 6.01, "volume_Å3_per_atom": 17.48, "magnetic_order": "antiferromagnetic", "kind_of_order_is_decided_in_this_method": true, "net_moment_μB_per_formula_unit": 0.0, "dimensions_of_bonding": 3, "is_polar": false, "nearest_neighbours_Å": {"Mn–Ge": 2.38, "Ca–Mn": 3.25}, "neighbours": {"Ca": "4 Mn at 3.25 Å and 12 Ge (4 at 3.27, 4 at 3.29 and 4 at 3.30 Å)", "Mn": "6 Ge at 2.38 to 2.58 Å, 3 Mn (2 at 2.58 and 1 at 2.94 Å) and 1 Ca at 3.25 Å", "Ge1": "4 Mn at 2.58 Å, 4 Ge at 2.93 Å and 2 Ca at 3.27 Å", "Ge2": "4 Mn (1 at 2.38, 1 at 2.53 and 2 at 2.54 Å), 2 Ge at 2.93 Å and 2 Ca at 3.29 and 3.30 Å"}, "lowest_mixture_of_other_formulas": [{"formula": "CaMn2Ge2", "space_group": "I4/mmm", "share_of_atoms": 0.455, "formation_energy_eV_per_atom": -0.516, "structure_is_from": "the Materials Project"}, {"formula": "Mn5Ge3", "space_group": "P6_3/mcm", "share_of_atoms": 0.291, "formation_energy_eV_per_atom": -0.193, "structure_is_from": "the Materials Project"}, {"formula": "Ge", "share_of_atoms": 0.255}], "energy_above_that_mixture_meV_per_atom": 211}, "structure": {"cell": {"a": 6.547, "c": 8.972}, "sites": [["Ca", "2a", 0, 0, 0], ["Mn", "8i", 0.1588, 0.1588, 0.4145], ["Ge", "4c", 0, 0.5, 0], ["Ge", "8i", 0.198, 0.198, 0.6938]], "relaxed_in": "r²SCAN", "before_relaxation": {"source": "a calculated one from the Open Quantum Materials Database", "space_group": "I-42m", "cell": {"a": 6.407, "c": 8.83}, "sites": [["Ca", "2a", 0, 0, 0], ["Mn", "8i", 0.1581, 0.1581, 0.4239], ["Ge", "4c", 0, 0.5, 0], ["Ge", "8i", 0.1872, 0.1872, 0.7093]]}}, "notes_on_the_results": {"notes": ["In its magnetic order, a distortion strains the crystal by up to 0.7% and shifts atoms by up to 0.09 Å, which is averaged out in the structure that is given."]}, "run_times": {"relaxation_and_ground_state": ["The learned potential PET-OMat, first guess at the structure, which DFT may not use (11 atoms): 8 s on 4 vCPUs (Intel Xeon).", "r²SCAN single point, 9 runs (11 atoms): from 16 s (6×6×6 k-mesh, light settings) to 43 s (192 k-points, spin-polarised, light settings) on 4 vCPUs (Intel Xeon), summing to 4.8 min.", "r²SCAN single point, 21 runs (spin-polarised): from 7 s (22 atoms, 108 k-points, light settings) to 46 s (11 atoms, 8×8×8 k-mesh) on 16 vCPUs, summing to 5.9 min.", "r²SCAN relaxation, 7 runs (spin-polarised): from 17 s (11 atoms, 192 k-points, 7 steps) to 2.0 min (22 atoms, 96 k-points, 8 steps) on 16 vCPUs, summing to 5.8 min.", "r²SCAN single point with band energies (22 atoms, 256 k-points, bands at 109 k-points, spin-polarised): 2.1 min on 16 vCPUs (Intel Xeon).", "Together these used 4.0 vCPU-hours."]}}